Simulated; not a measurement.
{"formula": "Pu4Sb2AsN2", "space_group": "C2/m", "property": "orbital make-up of the electronic states", "method": {"name": "r²SCAN, with Löwdin's projections of the states", "program": "our DFT code", "known_error": "In our tests on 61 crystals, our DFT code and VASP agreed within 0.05 eV on a centre and 1 point on a share nine times in ten, but another choice of orbitals often changes a share by 10 to 60% of itself, and typically moves a centre by 0.1 eV, or by 0.3 for an early metal's d and 0.7 for a metal's p."}, "notes": ["Our DFT code projects the states on free atoms' orbitals, made orthogonal by Löwdin's method, and our own script averages over energy, so counts and shares are approximate.", "A shell's centre is the mean energy of the middle 80% of its filled states, over all its element's atoms, and its marks are the means around their 10% and 90% points. Its count includes its share of the bonds, so a formally empty shell has one too.", "What a shell has below the lowest energy that is counted, as in the 2s bands of N, O and F, is left out, so its count can be short.", "Energies are from the Fermi level, and states are counted down to −12 eV, or −17 for Sb 5s and As 4s. A shell may have gaps between its marks, so its centre is a mean and needn't be a level. Weight in a distant band can pull a mark far out, and the centre too.", "In reality the 5f states of Pu are much changed by spin–orbit coupling and by correlation, which are left out, so their figures are only a rough guide.", "Densities of states are of both spins, and are converged to about 5%, except beside narrow peaks and in dips. Those at the Fermi level are averaged over about 0.1 eV, so beside a steep edge they take in its tail.", "The rest of the states lies in shells that aren't named, such as most elements' outer s, or in no orbital, as between the atoms. Most metals' empty p shells aren't projected on, so their neighbours' counts and shares take in part of that weight.", "The d shell of Pu is wide enough to take in part of the neighbours' states, so its weight in the filled states and at the Fermi level can be too high.", "These states are calculated without spin–orbit coupling, which would split Sb 5p.", "The remaining notes are on the crystal's structure and ground state.", "A partly filled 5f shell has several states in r²SCAN, and a calculation can end in one that is up to 0.1 eV per atom above the lowest, with another gap and another ranking of the magnetic orders. In our tests, r²SCAN's volumes for metals with moments on plutonium ran from 6% too small to 10% too large.", "The ground state's moments on plutonium are the spins alone, without the orbital moments that spin–orbit coupling brings. The real moments on plutonium, and their order, may be quite different, and in many such metals they vanish.", "DFT can miss strong correlation in the 5f bands of plutonium, so the real states at the Fermi level may be quite different.", "r²SCAN can give a metal moments that are too large, or that the real one lacks, and can choose the wrong order."], "caution": "The crystal's structure or ground state is in some doubt; see the notes after the results.", "structure": {"cell": {"a": 15.55, "b": 3.993, "c": 7.253, "beta": 112.29}, "sites": [["Pu", "4i", 0.214, 0, 0.16], ["Pu", "4i", 0.4626, 0, 0.2463], ["Sb", "4i", 0.1323, 0, 0.5239], ["As", "2a", 0, 0, 0], ["N", "4i", 0.3213, 0, 0.0191]], "relaxed_in": "r²SCAN", "starting_structure": "a calculated one from the Alexandria database"}, "values": {"filled_shells": {"Pu 6d": {"electrons_per_atom": 2.0, "centre_eV": -3.3, "lower_mark_eV": -8.5, "upper_mark_eV": -0.8}, "Pu 5f": {"electrons_per_atom": 5.2, "centre_eV": -1.14, "lower_mark_eV": -2.6, "upper_mark_eV": -0.3}, "Sb 5s": {"electrons_per_atom": 1.4, "centre_eV": -8.7, "lower_mark_eV": -9.1, "upper_mark_eV": -6.8}, "Sb 5p": {"electrons_per_atom": 3.3, "centre_eV": -1.71, "lower_mark_eV": -3.5, "upper_mark_eV": -0.5}, "As 4s": {"electrons_per_atom": 1.3, "centre_eV": -10.4, "lower_mark_eV": -10.7, "upper_mark_eV": -8.7}, "As 4p": {"electrons_per_atom": 3.4, "centre_eV": -2.36, "lower_mark_eV": -3.7, "upper_mark_eV": -0.9}, "N 2p": {"electrons_per_atom": 3.7, "centre_eV": -3.48, "lower_mark_eV": -4.4, "upper_mark_eV": -2.1}}, "states_at_the_fermi_level_per_eV_per_atom": 0.63, "mean_states_per_eV_per_atom_in_ranges_from_the_fermi_level": {"−1.5 to 0 eV": 1.55, "−0.3 to 0 eV": 0.76, "0 to 0.3 eV": 1.05, "0 to 1.5 eV": 0.86}, "shares_at_the_fermi_level_percent": {"Pu 5f": 75, "Pu 6d": 11, "Sb 5p": 7, "As 4p": 4, "N 2p": 1, "the rest": 1}, "states_at_the_fermi_level_per_eV_per_atom_of_its_element": {"Pu 6d": 0.16, "Pu 5f": 1.07, "Sb 5s": 0.009, "Sb 5p": 0.21, "As 4s": 0.005, "As 4p": 0.21, "N 2p": 0.027}}, "ground_state": {"method": "r²SCAN", "program": "our DFT code", "energy_above_hull_meV_per_atom": 12, "magnetic_order": "antiferromagnetic"}, "notes_on_the_results": {"notes": ["Within 1.5 eV of the Fermi level the density of states, per eV and atom and averaged over about 0.1 eV, is highest (1.96) at −0.50 eV. It stays above half of that from −1.98 to −0.28 eV, which reaches beyond those 1.5 eV. Within 1.5 eV of the Fermi level it is lowest (0.29) at the upper end of that range.", "The remaining notes are on the crystal's structure and ground state.", "Spin–orbit coupling takes the ground state's density of states at the Fermi level from 0.63 to 0.82 per eV per atom. So large a change may come from a sharp peak, and is then unreliable."]}, "run_times": {"this_property": ["Our DFT code, r²SCAN single point with density of states (18 atoms, 135 k-points, 765-point k-mesh for the density of states, spin-polarised): 1.7 min on 16 vCPUs (AMD EPYC)."]}}